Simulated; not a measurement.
{"formula": "Cd2NiF6", "space_group": "P4_2/mnm", "property": "a calculation that gave no result", "of": {"calculation": "magnetocrystalline anisotropy", "settings": {"functional": "r2SCAN", "self-consistent": false}}, "method": {"name": "magnetocrystalline anisotropy, for the crystal as relaxed in r²SCAN+U (U = 2.4 eV on Ni)", "program": "dft"}, "notes": ["The remaining notes are on the crystal's structure and ground state.", "In our tests on five chlorides and bromides, the gap in r²SCAN with a U was up to 1.5 eV too narrow. We have tested no fluoride, whose gap may be several eV too narrow.", "r²SCAN+U can choose the wrong magnetic order, or give one to a crystal that really has none."], "caution": "The crystal's structure or ground state is in some doubt; see the notes after the results.", "structure": {"cell": {"a": 4.965, "c": 10.058}, "sites": [["Cd", "4e", 0, 0, 0.3342], ["Ni", "2a", 0, 0, 0], ["F", "4f", 0.2868, 0.2868, 0], ["F", "8j", 0.3136, 0.3136, 0.347]], "relaxed_in": "r²SCAN+U (U = 2.4 eV on Ni)", "starting_structure": "a calculated one from the Alexandria database"}, "ground_state": {"method": "r²SCAN+U", "program": "dft", "energy_above_hull_meV_per_atom": 41, "magnetic_order": "antiferromagnetic", "kind_of_order_is_decided_in_this_method": false}, "notes_on_the_results": {"notes": ["The anisotropy is not settled, since the spins' response to spin–orbit coupling comes out unstable. An unstable response may be the method's fault, or the calculated collinear order may be no minimum.", "The remaining notes are on the crystal's structure and ground state.", "The magnetic order is undecided, since the lowest states are too close to rank with confidence."]}, "run_times": {"this_calculation": ["r²SCAN single point with force-theorem magnetic anisotropy, stopped by an error, 3 runs (36 atoms, 45 k-points, spin-polarised): 3.2 to 8.0 min each on 16 vCPUs (Intel Xeon), summing to 15 min."]}}